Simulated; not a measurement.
{"formula": "RbTbO2", "space_group": "R-3m", "property": "Bader charges", "method": {"name": "r²SCAN, with Bader's analysis of the density", "program": "our DFT code", "known_error": "In our tests on ten compounds of lanthanides with 4f in the core, our DFT code's charge on the lanthanide was 0.03 to 0.08 e higher than VASP's, and no other element's differed by more."}, "notes": ["A Bader charge is not an oxidation state: in a salt it's usually smaller, and in an alloy it also counts how the atoms share the space.", "Our own script averages the atoms' charges, and gives any maximum of the density on a bond between two like atoms of a non-metal or metalloid to those atoms.", "The remaining notes are on the crystal's structure and ground state.", "Tb is calculated as trivalent, with its 4f electrons held in the core, so their moment and levels are left out. Its PAW file is pslibrary's, regenerated with an added f projector that was set by agreement with VASP.", "Tb's filled 4f level can really lie above the anions' bands, and narrow the gap greatly.", "The gap in r²SCAN is usually too narrow, unless a real 4f level lies inside it."], "values": {"mean_charges_e": {"Rb": 0.81, "Tb": 2.12, "O": -1.46}, "mean_basin_volumes_Å3": {"Rb": 23.1, "Tb": 14.4, "O": 15.9}}, "structure": {"cell": {"a": 3.502, "c": 19.548}, "sites": [["Rb", "3a", 0, 0, 0], ["Tb", "3b", 0, 0, 0.5], ["O", "6c", 0, 0, 0.2256]], "relaxed_in": "r²SCAN", "starting_structure": "a calculated one, made by putting other elements into a structure from the Materials Project or the Crystallography Open Database and relaxing it with the learned potential PET-OMat"}, "ground_state": {"method": "r²SCAN", "program": "our DFT code", "energy_above_hull_meV_per_atom": 0, "magnetic_order_without_4f_moments": "none"}, "run_times": {"this_property": ["Our DFT code, r²SCAN single point with Bader charges (4 atoms, 578 k-points): 6 s on 4 vCPUs (Intel Xeon)."]}}